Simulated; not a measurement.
{"material": "amorphous Lu₄₈Zr₄₅Ta₇ oxide", "nominal_atomic_percent": {"Lu": 17.17, "O": 64.22, "Ta": 2.5, "Zr": 16.1}, "how_its_cells_were_made": "The learned potential PET-MAD-S 1.6 cooled 6 melts of about 102 atoms (starting temperature 3700 to 4300 K) at 82 to 95 K/ps, with its pressure corrected to DFT's, to 45% of their starting temperature, and then to 300 K in a few ps. VASP, in r²SCAN+rVV10 without spin, then relaxed each glass's atoms and volume at 0 K. Springs kept the hot anions from pairing. So fast a quench leaves more disorder than a real glass has, and the composition may really crystallise or unmix.", "cell": "Number 1 of 6. One cell's values scatter about the glass's.", "atoms_in_the_cell": {"Lu": 17, "O": 65, "Ta": 3, "Zr": 16}, "structure": {"method": "A learned potential's quench, last relaxed in r²SCAN+rVV10 by our DFT code.", "cubic_cell_side_angstrom": 10.994, "positions_angstrom": {"Lu": [[5.66, 5.26, 10.04], [8.15, 2.71, 8.64], [10.92, 8.42, 5.97], [5.4, 6.63, 2.45], [9.8, 2.84, 3.68], [8.74, 6.58, 8.38], [1.77, 0.92, 4.91], [4.58, 9.89, 4.7], [10.69, 4.59, 10.51], [3.04, 10.07, 7.76], [4.29, 1.96, 9.93], [6.85, 1.39, 4.1], [3.08, 6.85, 5.45], [10.92, 4.26, 6.68], [7.7, 9.02, 5.41], [2.71, 5.44, 0.41], [10.02, 9.99, 3.0]], "O": [[0.01, 2.57, 10.43], [5.52, 10.94, 3.06], [2.54, 4.99, 4.22], [0.86, 9.72, 1.64], [3.53, 9.47, 0.94], [4.06, 7.96, 3.61], [4.6, 8.35, 6.21], [6.85, 2.88, 6.94], [8.35, 1.98, 10.68], [4.86, 9.16, 8.73], [4.52, 6.69, 0.43], [7.86, 10.11, 3.49], [8.77, 1.43, 4.92], [9.01, 10.32, 1.07], [3.84, 6.54, 8.8], [6.67, 4.96, 0.95], [1.44, 3.37, 8.03], [6.15, 8.6, 1.49], [7.16, 6.76, 5.61], [2.98, 2.25, 3.56], [2.91, 10.59, 3.48], [5.39, 2.66, 2.55], [6.41, 7.25, 9.68], [7.51, 6.59, 2.84], [2.62, 0.64, 9.2], [5.3, 5.29, 4.17], [9.07, 6.2, 10.68], [6.26, 10.93, 5.76], [10.06, 2.13, 7.71], [2.17, 8.96, 9.54], [2.83, 1.2, 0.62], [7.2, 8.65, 7.6], [5.34, 0.63, 8.49], [7.84, 1.53, 2.22], [5.22, 2.89, 5.05], [9.53, 4.56, 8.56], [0.21, 2.36, 5.29], [0.13, 0.1, 10.21], [4.01, 4.73, 1.96], [0.96, 0.3, 7.12], [6.81, 9.96, 10.39], [8.0, 4.23, 4.64], [2.0, 8.4, 6.81], [10.64, 4.8, 4.41], [4.46, 5.48, 6.61], [9.76, 6.27, 6.38], [3.73, 4.1, 10.02], [1.97, 6.98, 1.69], [9.98, 6.33, 2.47], [1.31, 7.6, 4.18], [0.18, 10.46, 4.76], [6.26, 3.17, 9.95], [4.04, 2.85, 7.78], [6.75, 5.49, 7.92], [1.67, 5.77, 6.96], [9.45, 8.17, 4.37], [9.33, 9.76, 6.49], [3.6, 0.35, 6.05], [0.97, 4.58, 1.4], [1.36, 5.65, 9.71], [10.59, 1.24, 2.45], [10.6, 7.77, 8.28], [9.03, 3.94, 1.56], [5.59, 1.06, 0.62], [8.03, 0.51, 8.16]], "Ta": [[4.07, 3.9, 3.62], [6.74, 10.26, 8.58], [8.47, 5.73, 1.41]], "Zr": [[0.92, 5.73, 3.03], [8.92, 6.15, 4.5], [7.06, 10.43, 1.57], [1.46, 7.34, 8.56], [5.19, 1.66, 6.72], [6.41, 4.69, 5.9], [5.1, 8.48, 10.74], [9.93, 1.12, 0.57], [0.79, 1.59, 8.76], [3.08, 4.63, 8.06], [6.88, 2.78, 0.93], [9.98, 0.64, 6.29], [4.01, 1.02, 2.2], [2.34, 8.7, 2.61], [5.49, 7.26, 7.68], [1.91, 10.42, 10.95]]}}, "density": {"method": "The volume that VASP's r²SCAN+rVV10 gave after the learned potential's quench.", "known_error": "It was 4% from the measured density (root mean square) in 45 oxide glasses and dense films.", "g_per_cm3": 7.52}, "thermal_conductivity": {"method": "Calculated by the harmonic theory of Allen and Feldman, in r²SCAN+rVV10 without spin, by our plane-wave PAW DFT code. That relaxed the cell's atoms again at its volume, to 0.003 eV/Å, and found its force constants by perturbation theory, at 500 eV and Γ. They were interpolated to 4×4×4 wavevectors, with the long-ranged forces of the Born charges. A mode's diffusivity sums its couplings to the others by the heat flux, and we gave that sum's delta function a Gaussian's standard deviation of 1.1 meV, which is four spacings of the lower half of the modes. The modes have Bose–Einstein statistics, and the structure is frozen at every temperature. Anharmonicity, the long free paths of sound waves, any electrons' heat and a film's interfaces are left out.", "known_error": "It usually reads low, and it failed its check on films. For about 55 bulk oxide glasses at room temperature, it gave a median 0.8 of the measured value, and 0.65 to 1.1 for eight in ten. About a quarter of those were measured as diffusivities, which we multiplied by our own heat capacities. For 19 oxide and nitride films the median was 0.8 too, but that range was 0.5 to 1.6, and it predicted the changes between one laboratory's films no better than assuming none. In–Zn and In–Ga–Zn oxides read 0.45 to 0.75, and no oxide of Hf or Zr could be checked. Other temperatures are nearly unchecked, and the cold values can be much lower still, as Si₃N₄'s was at 100 K.", "at_300_k_w_per_m_k": 0.805, "along_x_y_and_z_at_300_k_w_per_m_k": [0.792, 0.806, 0.818], "by_temperature_w_per_m_k": {"100 K": 0.395, "150 K": 0.55, "200 K": 0.666, "250 K": 0.747, "300 K": 0.805, "400 K": 0.876, "500 K": 0.914, "600 K": 0.937}}, "dielectric_response": {"method": "Perturbation theory in r²SCAN+rVV10 by our DFT code, on a shifted 2×2×2 mesh, with the ions' part from the harmonic modes at Γ. One soft mode can dominate that part in a cell.", "known_error": "These weren't themselves checked against measurements. In 356 oxide cells both constants were a median 2% above those of a method in VASP, whose static constant erred by about 25% against measured oxides. That one was 1.6 to 1.8 times too high for five of nine films with much La or Zr, and only 0.4 to 0.6 of the four highest measured constants, those of Nb₂O₅, SrTa₂O₆, LaLuO₃ and a bismuth borate.", "electronic_dielectric_constant": 4.27, "static_dielectric_constant": 19.3, "mean_born_charges_e": {"Lu": 3.78, "O": -2.47, "Ta": 5.41, "Zr": 4.99}}, "run_times": ["r²SCAN+rVV10 relaxation, perturbation theory with a field and Allen–Feldman sums in our DFT code (101 atoms): 781 s on 16 vCPUs (AMD EPYC)."]}